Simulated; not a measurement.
{"formula": "Rb2CdP2S6", "space_group": "P2_1/c", "property": "refractive index and optical absorption", "method": {"name": "r²SCAN+rVV10 by independent particles, moved to HSE06's gap, without excitons, local fields, phonons or spin–orbit coupling", "program": "dft", "known_error": "In our tests on 54 crystals with direct gaps over 1.2 eV, it missed the refractive index measured below the gap by 3% on average, while Abbe numbers were about a quarter too high, and absorption near the edge was often only half the measured."}, "notes": ["Local fields, which are strong in a molecule or a molecular ion, would lower the index most along its bonds, and can halve the birefringence.", "The onsets share the error of HSE06's gap. In our tests on 150 semiconductors to which it gave 1 to 4 eV, HSE06 missed the measured gap by 0.3 eV on average, and was up to about 1 eV too narrow in ionic ones.", "Coordinates of k are in the reciprocal axes of the conventional cell.", "The remaining notes are on the crystal's structure and ground state.", "The gap in r²SCAN+rVV10 is typically 20 to 30% too narrow, by our tests."], "structure": {"cell": {"a": 6.314, "b": 12.21, "c": 9.057, "beta": 124.93}, "sites": [["Rb", "4e", 0.2883, 0.1757, 0.519], ["Cd", "2a", 0, 0, 0], ["P", "4e", 0.3463, 0.5414, 0.3707], ["S", "4e", 0.054, 0.0687, 0.7385], ["S", "4e", 0.2335, 0.6733, 0.4456], ["S", "4e", 0.4777, 0.0769, 0.2523]], "relaxed_in": "r²SCAN+rVV10", "starting_structure": "a guess, made by putting other elements into another crystal's structure, and relaxing or resizing it with learned potentials"}, "values": {"refractive_index_at_long_wavelengths": 2.12, "electronic_permittivity": 4.48, "refractive_index_at_589_nm": 2.19, "refractive_index_at_589_nm_by_polarisation": {"nearly perpendicular to the ab plane": 2.11, "along b": 2.18, "at 10° from a": 2.29}, "birefringence_at_long_wavelengths": 0.162, "birefringence_at_589_nm": 0.177, "abbe_number": 20, "onset_of_direct_absorption_at_1_per_μm_eV": 4.22, "onset_above_band_gap_eV": 0.33, "onset_of_direct_absorption_at_10_per_μm_eV": 4.48, "direct_absorption_at_589_nm_per_μm": 0, "efficiency_of_an_ideal_solar_cell_0.5_μm_thick_by_direct_absorption_percent": 0.0}, "ground_state": {"method": "r²SCAN+rVV10", "program": "dft", "energy_above_hull_meV_per_atom": 0, "magnetic_order": "none"}, "notes_on_the_results": {"notes": ["Every transition is moved up by 0.70 eV, which makes the least direct gap 3.97 eV, as in HSE06. The band gap in HSE06 is 3.90 eV, and without phonons nothing is absorbed between the two.", "The transition across r²SCAN+rVV10's least direct gap, at a point near k = (0.38, 0, −0.34), is weak: its Kane energy 2|p|²/m is 0.03 eV, as a mean over polarisations. The first transition at that point whose mean Kane energy is 1 eV or more lies 1.09 eV higher.", "Some polarisation reaches 1 per μm at 4.21 eV, and at 4.30 eV all of them do, a spread of 0.09 eV. The first polarisation lies along b and the last at 20° from a, 90° apart.", "Up to 11 eV, the mean ε₂, smoothed by 0.1 eV, has peaks of 6.6 at 5.8 eV, 5.5 at 7.2 eV and 6.7 at 9.0 eV."]}, "run_times": {"this_property": ["HSE06 single point with band energies (22 atoms, 12 k-points, bands at 9 k-points): 25 s on 16 vCPUs (AMD EPYC).", "r²SCAN+rVV10 single point with independent-particle optics (22 atoms, 36 k-points, 18-point k-mesh for the optics, 187 bands, k·p interpolation between the k-points): 28 s on 16 vCPUs (AMD EPYC).", "r²SCAN+rVV10 single point with independent-particle optics (22 atoms, 36 k-points, 1 k-point for the optics, 45 empty bands): 25 s on 16 vCPUs (Intel Xeon).", "Together these used 21 vCPU-minutes."]}}